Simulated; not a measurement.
{"what": "The passage of one Nb atom through monolayer 1H-MoSe₂ with two Se vacancies, one in each face and as close as they can be.", "series": ["Metals through monolayer 1H-MoSe₂ with two Se vacancies, one in each face and as close as they can be (the metal changes)", "Nb through openings in monolayer 1H-MoSe₂ (the opening changes)", "Nb through sheets with two chalcogen vacancies, one in each face and as close as they can be (the sheet changes)"], "method": "Plane-wave PAW DFT in our DFT code, with a smooth cutoff about 450 eV, Gaussian smearing of 0.01 eV, a dipole correction and a search for lower electronic states at each minimum and top. Structures, and every value that names no other method, are from r²SCAN+rVV10 on Γ alone, at its own lattice constant. The values of HSE06+rVV10, rev-vdW-DF2, RPBE are single points at those structures, and not their own minima or saddles. HSE06's rVV10 has our DFT code's own fitted damping. RPBE has no dispersion. Each value under energies includes the change that r²SCAN+rVV10 gave on a Γ-centred 3×3 k-mesh. The periodic cell is neutral, with one guest, and the sheet free-standing, with no substrate, metal film or field. Energies are static, with no zero-point or thermal terms, and with collinear spin and no spin–orbit coupling.", "search": "The learned potential PET-MAD-S 1.6 proposed the structures: it dropped the atom on up to ten spots of each face (or of one, where they're alike) and put it at 16 random places in the sheet, all within 2.5 Å of the defect's middle, and relaxed 13 ways through, of which 3 had their minima relaxed in DFT. The minima and tops given here were then relaxed in r²SCAN+rVV10, with every atom free and the cell fixed, the tops by a climbing elastic band. The atom was also dropped into the widest channel in r²SCAN+rVV10 itself. The path is the lowest over all those hops, which may be joined through copies by symmetry. Hops that looked far lower than the highest weren't climbed. No path was tried on which the atom stays behind in place of one of the sheet's, so a lower route may exist.", "lab_check": "The barriers are unchecked, as we found no measured one for a metal's passage through a known opening. Against related measurements, mostly on supported sheets or bulk crystals, r²SCAN+rVV10 missed two of our marks. Taking a top under the free atom's energy plus 0.3 eV as passable, it gave 4 of 5 reported outcomes (3 of them inferred with DFT's help), but not the only one that was blocked, Au at bilayer silica. For K on graphene it gave a binding 46% (0.46 eV) stronger, and a height just over 7% lower, than those on graphite, against marks of 25% and 7%. It met our marks on 6 bond lengths in graphene's holes (1.2% off on average; 4 are EXAFS fits of N-doped carbon powders) and on adatoms' sites and magnetism (5 of 6 right, but not Co's site).", "known_errors": "The search can miss a lower path or minimum. A second one, with other random starts and twice the effort, moved 5 of 58 random cases' barriers by over 0.1 eV: one down by 0.4 eV (53%), and four up by 8 to 14%. Another learned potential led DFT to a barrier over 0.1 eV lower in 2 of 27 (by 4 to 5%), and to such a deeper minimum in 1 of 28 (by 7% of its binding). Cells about twice as large moved 10 barriers by 0.05 eV on average (1.5% of their mean, but 45% of the smallest), and their binding energies by up to 7%, though the cases that depend most on the k-mesh weren't among them. In 4 cases VASP, on the same structures, differed by up to 0.02 eV in the barrier (at most 8%) and up to 0.13 eV in the binding energy (29% of that one).", "definitions": "A minimum counts if the guest has pulled none of the sheet's atoms from its place and lies within 3.3 Å of the defect's axis, or else only where no other was found. A landing is the lowest such one that an atom dropped from that side relaxed into, which can lie within the sheet, or at which the proposed paths stopped at over 2.2 Å from the middle on that side, if the way from there has the same top. A barrier is the path's top over that landing, so it leaves out the energy to get away again afterwards. The binding energy is the free atom's and the empty sheet's, less that of the deepest minimum that counts, which needn't lie on the path. A height is over the sheet's middle plane, as that lies about the atom. The solid metal is bcc Nb.", "empty_sheet": {"cell": "Mo27Se52", "unstrained_lattice_constant_A": 3.304, "faces_are_alike": true, "widest_straight_channel_radius_to_the_nuclei_A": 1.78, "cell_moment_muB": {"r²SCAN+rVV10": 0.0, "HSE06+rVV10": 0.0, "rev-vdW-DF2": 0.0, "RPBE": 0.0}, "highest_filled_and_lowest_empty_level_from_the_upper_vacuum_eV": {"r²SCAN+rVV10": [-5.6, -4.43], "HSE06+rVV10": [-5.84, -4.25]}, "about": "This is the lowest form that was found from starts near the plain cut. One whose atoms have hopped to other sites could be lower.", "largest_move_as_the_opening_relaxed_A": 0.28}, "free_atom_moment_muB": {"r²SCAN+rVV10": 5.0, "HSE06+rVV10": 5.0, "rev-vdW-DF2": 5.0, "RPBE": 5.0}, "outcome": "In r²SCAN+rVV10 the opening holds the atom 3.3 eV more tightly than the perfect sheet does, so getting away costs more than passing.", "energies": {"barrier_from_above_eV": {"r²SCAN+rVV10": 2.27, "HSE06+rVV10": 2.03, "rev-vdW-DF2": 2.22, "RPBE": 2.33}, "binding_energy_eV": {"r²SCAN+rVV10": 5.53, "HSE06+rVV10": 5.92, "rev-vdW-DF2": 5.97, "RPBE": 4.9}, "top_over_the_free_atom_eV": {"r²SCAN+rVV10": -3.26, "HSE06+rVV10": -3.89, "rev-vdW-DF2": -3.75, "RPBE": -2.56}, "deepest_minimum_over_the_solid_metal_eV": {"r²SCAN+rVV10": 1.23}, "top_over_the_solid_metal_eV": {"r²SCAN+rVV10": 3.51}, "deepest_minimum_over_an_adatom_on_the_perfect_sheet_eV": {"r²SCAN+rVV10": -3.34, "HSE06+rVV10": -3.65, "rev-vdW-DF2": -3.51, "RPBE": -3.2}, "top_over_an_adatom_on_the_perfect_sheet_eV": {"r²SCAN+rVV10": -1.06, "HSE06+rVV10": -1.62, "rev-vdW-DF2": -1.29, "RPBE": -0.86}}, "agreement": {"barrier_from_above": "The 4 functionals span 0.30 eV (13% of r²SCAN+rVV10's value), and agree on the sign.", "binding_energy": "The 4 functionals span 1.07 eV (19% of r²SCAN+rVV10's value), and agree on the sign.", "top_over_the_free_atom": "The 4 functionals span 1.33 eV (41% of r²SCAN+rVV10's value), and agree on the sign."}, "rates": {"about": "log₁₀ of the passages a second of an atom at the upper landing, by Arrhenius's law with an assumed, and not calculated, attempt frequency of 10¹³ per second. It leaves out getting away on the far side, and the atom's leaving by easier ways.", "at_100_C": {"r²SCAN+rVV10": -17.7, "HSE06+rVV10": -14.4, "rev-vdW-DF2": -17.0, "RPBE": -18.5, "spread_in_decades": 4.1}, "at_400_C": {"r²SCAN+rVV10": -4.0, "HSE06+rVV10": -2.2, "rev-vdW-DF2": -3.6, "RPBE": -4.4, "spread_in_decades": 2.2}}, "landing_from_above": {"height_A": 1.72, "nearest_neighbours_A": {"Mo": [2.5, 2.5, 2.62], "Se": [2.89, 2.89]}, "guest_hirshfeld_moment_muB": 0.01, "guest_bader_charge_e": 0.79, "sheet_bonds_opened": ["Mo–Mo from 2.82 to 3.38 Å"], "largest_move_of_a_sheet_atom_A": 0.29, "cell_moment_muB": {"r²SCAN+rVV10": 1.0, "HSE06+rVV10": 1.0, "rev-vdW-DF2": 1.0, "RPBE": 1.0}, "highest_filled_and_lowest_empty_level_from_the_upper_vacuum_eV": {"r²SCAN+rVV10": [-4.82, -4.24], "HSE06+rVV10": [-5.2, -4.06]}}, "top_of_the_path": {"height_A": -0.02, "nearest_neighbours_A": {"Se": [2.44, 2.45, 2.7, 2.72], "Mo": [2.49, 2.81, 2.85, 3.21, 3.33]}, "guest_hirshfeld_moment_muB": 0.25, "guest_bader_charge_e": 1.19, "sheet_bonds_opened": ["Mo–Se from 2.53 to 4.42 Å", "Mo–Se from 2.53 to 4.49 Å"], "sheet_bonds_made": ["Mo–Se from 3.92 to 2.55 Å", "Mo–Se from 3.92 to 2.57 Å"], "largest_move_of_a_sheet_atom_A": 1.59, "cell_moment_muB": {"r²SCAN+rVV10": 1.0, "HSE06+rVV10": 1.0, "rev-vdW-DF2": 1.0, "RPBE": 1.0}, "highest_filled_and_lowest_empty_level_from_the_upper_vacuum_eV": {"r²SCAN+rVV10": [-4.93, -4.72], "HSE06+rVV10": [-5.18, -4.54]}, "energy_of_bending_the_sheet_alone_eV": 5.73}, "path": {"about": "From above to below, in r²SCAN+rVV10, without the finer mesh. Energies count from the landing from above, and the images' include the smearing's entropy.", "steps": [{"minimum_eV": 0.0, "height_A": 1.72, "nearest_neighbours_A": {"Mo": [2.5, 2.5, 2.62], "Se": [2.89, 2.89]}}, {"hop": "climbed", "top_eV": 1.28, "images_height_A": [1.72, 1.72, 1.85, 1.73, 1.46, 1.09], "images_eV": [0.0, 0.0, 0.62, 1.22, 1.28, 0.99], "images_cell_moment_muB": [1.0, 1.0, 1.0, 1.0, 1.0, 1.0]}, {"minimum_eV": 0.99, "height_A": 1.09, "nearest_neighbours_A": {"Mo": [2.49, 2.59, 2.9, 3.29], "Se": [2.56, 2.65, 2.7, 2.71]}}, {"hop": "climbed", "top_eV": 2.25, "images_height_A": [1.09, 0.88, 0.3, 0.01, -0.02, -0.0], "images_eV": [0.99, 1.87, 1.85, 2.02, 2.25, 1.84], "images_cell_moment_muB": [1.0, 1.0, 1.0, 1.0, 1.0, 1.0]}, {"minimum_eV": 1.84, "height_A": -0.0, "nearest_neighbours_A": {"Mo": [2.3, 2.86, 2.88, 3.15, 3.19], "Se": [2.45, 2.45, 2.68, 2.68]}}, {"hop": "a copy of another by symmetry", "top_eV": 2.25, "images_height_A": [0.0, 0.02, -0.01, -0.3, -0.88, -1.09], "images_eV": [1.84, 2.25, 2.02, 1.85, 1.87, 0.99], "images_cell_moment_muB": [1.0, 1.0, 1.0, 1.0, 1.0, 1.0]}, {"minimum_eV": 0.99, "height_A": -1.09, "nearest_neighbours_A": {"Mo": [2.49, 2.59, 2.9, 3.29], "Se": [2.56, 2.65, 2.7, 2.71]}}, {"hop": "climbed", "top_eV": 1.28, "images_height_A": [-1.09, -1.46, -1.75, -1.84, -1.72, -1.72], "images_eV": [0.99, 1.28, 1.09, 0.56, 0.01, 0.0], "images_cell_moment_muB": [1.0, 1.0, 1.0, 1.0, 1.0, 1.0]}, {"minimum_eV": 0.0, "height_A": -1.72, "nearest_neighbours_A": {"Mo": [2.5, 2.5, 2.62], "Se": [2.89, 2.89]}}], "crosses_this_far_from_the_axis_A": 2.4, "higher_paths_tops_eV": [2.3, 2.94]}, "structures": {"about": "Cartesian positions in Å, from r²SCAN+rVV10, of the guest and of 24 of the sheet's atoms about its way.", "cell": [[14.866, 8.583, 0.0], [-14.866, 8.583, 0.0], [0.0, 0.0, 17.0]], "empty": ["Mo 3.24 -1.87 0.00", "Mo 1.41 0.81 0.00", "Se 3.15 0.02 1.65", "Se 3.15 0.02 -1.65", "Se -4.94 2.85 1.66", "Se -4.94 2.85 -1.66", "Mo -1.41 0.81 0.00", "Mo -3.28 3.76 0.00", "Se -1.59 2.72 1.65", "Se -1.59 2.72 -1.65", "Mo 0.00 3.74 0.00", "Se 1.59 2.72 1.65", "Se 1.59 2.72 -1.65", "Se 0.00 5.68 1.65", "Se 0.00 5.68 -1.65", "Mo -3.24 -1.87 0.00", "Se -1.56 -2.74 1.65", "Se -1.56 -2.74 -1.65", "Mo 0.00 -1.63 0.00", "Se 1.56 -2.74 1.65", "Se 1.56 -2.74 -1.65", "Mo -4.89 0.96 0.00", "Se -3.15 0.02 1.65", "Se -3.15 0.02 -1.65"], "landing_from_above": ["Nb 0.00 0.34 1.71", "Mo 3.31 -1.88 -0.01", "Mo 1.69 0.86 -0.05", "Se 3.29 0.00 1.65", "Se 3.32 -0.06 -1.75", "Se -4.96 2.84 1.64", "Se -4.94 2.86 -1.67", "Mo -1.69 0.86 -0.06", "Mo -3.28 3.77 0.00", "Se -1.61 2.74 1.69", "Se -1.61 2.80 -1.68", "Mo 0.00 3.75 0.01", "Se 1.61 2.74 1.69", "Se 1.62 2.80 -1.68", "Se 0.00 5.68 1.67", "Se 0.00 5.69 -1.63", "Mo -3.31 -1.88 -0.01", "Se -1.61 -2.72 1.68", "Se -1.60 -2.74 -1.64", "Mo 0.00 -1.68 0.05", "Se 1.61 -2.72 1.68", "Se 1.60 -2.73 -1.64", "Mo -4.95 0.94 -0.03", "Se -3.29 0.00 1.65", "Se -3.32 -0.06 -1.75"], "top_of_the_path": ["Nb -1.76 1.68 -0.02", "Mo 3.35 -1.97 -0.02", "Mo 1.40 0.63 0.01", "Se 3.14 -0.05 1.65", "Se 3.14 -0.04 -1.65", "Se -4.95 2.94 1.65", "Se -4.96 2.94 -1.66", "Mo -1.34 -0.78 0.03", "Mo -3.37 4.03 -0.01", "Se -1.72 3.22 1.87", "Se -1.72 3.25 -1.90", "Mo -0.09 3.93 -0.02", "Se 1.46 2.67 1.59", "Se 1.48 2.65 -1.59", "Se -0.01 5.83 1.65", "Se 0.00 5.84 -1.67", "Mo -3.54 -2.01 0.02", "Se -1.51 -2.72 1.67", "Se -1.53 -2.73 -1.64", "Mo 0.51 -2.24 -0.03", "Se 1.87 -2.98 1.81", "Se 1.89 -2.98 -1.85", "Mo -4.90 1.04 -0.01", "Se -3.16 0.06 1.66", "Se -3.15 0.04 -1.65"]}, "run_times": ["relaxation with r²SCAN+rVV10 in our DFT code (3 atoms): 7 s on 8 vCPUs (AMD EPYC).", "starting structures, relaxed by the learned potential PET-MAD-S 1.6 (79 atoms): 41 s on 4 vCPUs (AMD EPYC).", "r²SCAN+rVV10 relaxations in our DFT code, with searches for lower electronic states, 21 runs (79 to 80 atoms): 153 to 1,466 s each on 16 vCPUs (AMD EPYC, AMD EPYC 9755, Intel Xeon).", "a search for resting places and paths, by the learned potential PET-MAD-S 1.6 (80 atoms): 1,370 s on 8 vCPUs (AMD EPYC).", "r²SCAN+rVV10 climbing elastic band in our DFT code, with a search for lower electronic states at its top, 5 runs (80 atoms): 1,635 to 12,401 s each on 16 vCPUs (AMD EPYC, Intel Xeon).", "single points in our DFT code, with searches for lower electronic states, by r²SCAN+rVV10, rev-vdW-DF2, RPBE, 4 runs (1 to 80 atoms): 61 to 1,895 s each on 16 vCPUs (AMD EPYC).", "HSE06+rVV10 single point in our DFT code, started from r²SCAN+rVV10's, with searches for lower electronic states, 2 runs (80 atoms): 51 to 68 s each on one H100.", "single points in our DFT code, with searches for lower electronic states, by r²SCAN+rVV10 (79 atoms): 453 s on 16 vCPUs (Intel Xeon).", "HSE06+rVV10 single point in our DFT code, started from r²SCAN+rVV10's, with searches for lower electronic states, 2 runs (1 to 79 atoms): 25 to 49 s each on one H200.", "r²SCAN+rVV10 relaxation of the solid metal in our DFT code (1 atoms): 9 s on 8 vCPUs (AMD EPYC)."]}